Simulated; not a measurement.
{"film": "amorphous In–Zn oxide (In:Zn = 1:5)", "defect": "two H in an oxygen vacancy", "method": "Plane-wave PAW DFT in VASP 6.6.1, with the potentials In_d, Ga_d_GW, Zn, O and H, at 450 eV, in a periodic amorphous cell of about 72 metal atoms, made self-consistent at the one k-point (¼, ¼, ¼). Each run begins with a rough one in PBEsol, which in a charged cell gives a BRMIX warning, as it starts from neutral atoms. Every run is a single point at a structure that r²SCAN relaxed in our DFT code, in a cell that a learned potential had quenched. A defect's structure is a minimum from a search about one site. It needn't be the lowest there, nor its charge the stable one. The cell has one defect for about 100 O, and a uniform background cancels any charge. Its O are matched to the perfect film's by the least movement, which also names any vacant site, and a distance from the defect is from the nearest of that site and its H. r²SCAN and LAK are meta-GGAs, and HSE06 is a screened hybrid. A shift is a core electron's binding energy, as XPS sees it, less its element's mean in the perfect cell. An initial-state shift has no hole, and is that of the depth of r²SCAN's 1s level, for the metals too. A shift with the hole comes from the cost in total energy of taking an electron from one atom's O 1s, In 3d, Ga 2p or Zn 2p shell and out of the cell, while the valence electrons relax, without spin, and the atoms and the other core electrons are held. That cost less the 1s level's depth is set against its mean over eight O, or two atoms of that metal, drawn at random from the perfect cell, and the difference is added to the initial-state shift. A defect's cell is aligned with the perfect one on the levels of the half of the atoms that lie furthest from the defect. The atoms described are any hydroxyl's O, the nearest metal to any H on metal and, where electrons are trapped, the nearby metal or pair of metals whose spheres gain most s electrons in r²SCAN. Beside an H, those must also match the metals that hold the electrons in our DFT code. If that leaves no O or no metal, the most changed one is added, which is that within 4 Å whose 1s level the defect moves most, up or down. In, Ga and Zn count as bonded to O within 2.65, 2.35 and 2.5 Å, and to H within 2.45, 2.2 and 2.25, and H to O within 1.3.", "film's_making": "The film is modelled by 6 cubic, periodic and stoichiometric cells of 150 atoms, with no surface and no hydrogen of their own. A learned potential cooled each from a melt, at 30 K/ps from 1,900 to 700 K, at no pressure. Most compositions were cooled more slowly, but those like this one then tend to crystallise. 2 more of this film's cells were dropped for beginning to crystallise. r²SCAN relaxed the cells to zero pressure, though a cube keeps a shear stress of about 1 GPa, and aged them: it put a vacancy (neutral, and +2) or a proton at each O, or a hydride beside each metal atom, relaxed, undid that and relaxed again, and kept any form that was over 0.04 eV lower with no O–O or metal–metal bond. A wider search can still find lower ones. A sputtered or ALD film isn't made so, and its structure may differ.", "known_errors": "An initial-state shift can have the wrong sign beside a defect: in our first 450 or so defects, r²SCAN's hole added 0.4 to 1.0 eV at a hydroxyl, and took 0.3 to 1.0 eV from a metal with trapped electrons, 0.2 ± 0.1 from a hydride's metal and 0.1 ± 0.2 from an O beside a vacancy. Beside a charged defect that was alone, with no free carriers, the shifts would be roughly 0.2 eV higher for each positive charge and lower for each negative one, which can be 100% of them, and that isn't added. The few drawn atoms leave the zero of the shifts with a hole unsure by about 0.04 eV, or 8% of a shift of 0.5 eV. In five defects' cells, a cutoff of 600 eV or four k-points moved r²SCAN's shifts by at most 0.01 eV, or 2% of their mean size. Between gases, such shifts were within about 5% of those of PySCF with all electrons, though each metal had only two or three gases. No larger cell was tried, and no second code has repeated a film.", "lab_check": "Against hydroxyls' measured O 1s shifts in eight crystalline hydroxides and oxyhydroxides, r²SCAN's were 14% (0.16 eV) off on average, mostly too small, which passes our bar of 25%. LAK's and HSE06's were 12% off. In amorphous InGaZnO₄, ZnGa₂O₄ and ZnAl₂O₄, seven separations of O 1s from a metal's line, less the same in that metal's own oxide, were 92% (0.23 eV) off in r²SCAN, which misses that bar, though the sources themselves scatter by 0.1 to 0.3 eV. The shifts of metal–metal bonds in GaSe and InSe had the right sign and were 33% too small, but are too few for a test. No shift at a vacancy or a hydride was checked.", "series": "XPS shifts: pairs of H in oxygen vacancies in amorphous In–Zn oxide (In:Zn = 1:5)", "cell": {"name": "cell 4, site 113", "atoms_with_no_defect": "In12 Zn60 O78", "side_Å": 12.29, "film's_density_g/cm³": 5.92}, "charge": "0", "hydrogen_is": "two H on metals", "metals_about_the_vacant_site_in_the_perfect_film": "Zn4", "atoms_within_4_Å_of_the_defect_or_described_below,_by_their_numbers_in_this_cell,_xyz_in_Å": "the vacant site: -0.14 -0.56 0.15; H 149: 0.00 0.00 0.00; H 150: 0.80 -2.26 -0.38; Zn 46: 0.37 -1.05 -1.41; Zn 40: 2.41 -2.69 -0.68; Zn 70: -1.43 0.86 -0.39; Zn 34: 1.55 0.39 0.96; Zn 63: -0.46 -3.86 -1.42; O 112: -2.63 -0.73 -0.30; Zn 39: -2.13 -1.79 1.19; O 137: -0.99 -2.23 -2.25; O 100: -0.77 -3.08 1.53; O 145: 1.18 0.33 -2.42; O 108: 2.95 -0.90 0.59; O 130: 1.58 2.20 0.26; O 77: 1.19 -4.76 -1.41; O 102: -1.53 2.15 1.08; O 140: 3.02 -3.82 0.77; O 124: 1.02 0.18 2.77; O 96: 2.89 -2.43 -2.49; O 73: -1.63 -0.54 2.73; In 2: 0.12 -1.77 2.98; Zn 31: 2.27 1.53 -1.44; O 128: -2.17 1.43 -2.05; Zn 17: 3.28 -2.23 2.01; In 10: -0.85 1.49 3.03; In 6: 1.69 -5.56 0.49; Zn 69: -2.92 -1.90 -1.88; Zn 20: 0.66 3.61 -0.99; Zn 19: -0.41 -2.52 -4.12; Zn 14: 1.96 -4.78 -3.26", "atoms": [{"line": "O 1s of atom 100", "is": "the most changed O within 4 Å", "neighbours_(and_how_many_O_each_metal_has)": "Zn at 1.91 Å (4 O), In at 2.11 Å (5 O), In at 2.14 Å (5 O)", "from_the_defect_Å": 2.6, "in_the_perfect_film": "Zn at 2.01 Å (5 O), In at 2.15 Å (5 O), Zn at 2.21 Å (4 O), In at 2.32 Å (5 O)", "moved_from_there_Å": 0.36, "initial-state_shift_in_r²SCAN_eV": 0.29, "of_which_the_change_from_the_perfect_film_eV": -0.28, "shift_with_the_hole_eV": {"r²SCAN": 0.13, "LAK": 0.19, "HSE06": 0.18}}, {"line": "Zn 2p of atom 70", "is": "the nearest metal to an H on metal", "neighbours": "O at 1.91, 1.95 and 1.99 Å; H at 1.71 Å; nearest metal Zn at 2.82 Å", "from_the_defect_Å": 1.71, "in_the_perfect_film": "O at 1.91, 1.91, 2.01 and 2.03 Å; nearest metal Zn at 2.64 Å", "moved_from_there_Å": 0.11, "initial-state_shift_in_r²SCAN_eV": 0.48, "of_which_the_change_from_the_perfect_film_eV": 0.59, "shift_with_the_hole_eV": {"r²SCAN": 0.17, "LAK": 0.13, "HSE06": 0.19}}, {"line": "Zn 2p of atom 46", "is": "the nearest metal to an H on metal", "neighbours": "O at 1.89 and 1.98 Å; H at 1.66 and 1.80 Å; nearest metal Zn at 2.72 Å", "from_the_defect_Å": 1.66, "in_the_perfect_film": "O at 1.89, 1.94, 1.94 and 2.24 Å; nearest metal Zn at 2.64 Å", "moved_from_there_Å": 0.59, "initial-state_shift_in_r²SCAN_eV": 1.11, "of_which_the_change_from_the_perfect_film_eV": 1.06, "shift_with_the_hole_eV": {"r²SCAN": 0.59, "LAK": 0.55, "HSE06": 0.61}}], "other_atoms_within_4_Å": {"columns": "the atom (and its neighbours), its distance from the defect in Å, its initial-state shift in r²SCAN, and the change in that from the perfect film, in eV", "rows": ["Zn 40 (3 O and 1 H, was 4 O) 1.69 0.18 -0.03", "Zn 34 (3 O and 1 H, was 4 O) 1.86 0.61 0.81", "Zn 63 (3 O, was 4 O) 2.29 0.62 0.41", "O 112 (Zn4) 2.54 0.07 0.24", "Zn 39 (4 O, was 5 O) 2.56 0.26 0.24", "O 137 (Zn4) 2.59 0.38 0.05", "O 145 (InZn2, was InZn3) 2.71 -0.14 -0.11", "O 108 (Zn4) 2.72 -0.03 -0.10", "O 130 (Zn4) 2.73 0.20 -0.08", "O 77 (InZn2, was InZn3) 2.73 0.02 0.00", "O 102 (InZn3) 2.85 0.13 -0.11", "O 140 (InZn3) 2.94 -0.17 0.05", "O 124 (In2Zn2) 2.96 0.16 0.21", "O 96 (Zn3, was Zn4) 2.97 -0.61 -0.12", "O 73 (In2Zn2) 2.97 -0.06 -0.02", "In 2 (5 O) 3.08 0.00 -0.30", "Zn 31 (4 O) 3.09 0.03 -0.10", "O 128 (Zn4) 3.31 -0.28 0.07", "Zn 17 (4 O) 3.44 -0.10 0.03", "In 10 (6 O) 3.48 -0.29 -0.02", "In 6 (5 O) 3.52 0.04 0.05", "Zn 69 (4 O) 3.70 -0.14 0.02", "Zn 20 (4 O) 3.80 0.55 -0.01", "Zn 19 (4 O) 3.94 -0.04 0.01", "Zn 14 (4 O, was 5 O) 4.00 0.10 0.04"]}, "initial-state_shifts_in_r²SCAN_of_the_cell's_77_O": {"mean_change_from_the_perfect_film_of_the_13_within_4_Å_eV": -0.02, "greatest_eV": {"here": 0.6, "at_the_same_sites_in_the_perfect_film": 0.67}, "number_over_+0.8_eV": {"here": 0, "at_the_same_sites_in_the_perfect_film": 0}}, "mean_seconds_for_one_hole_on_16_vCPUs,_with_the_last_two_starting_from_r²SCAN's_orbitals": {"the start in PBEsol": 145, "r²SCAN": 252, "LAK": 449, "HSE06": 1844}, "run_times": ["r²SCAN ground state, with core levels and field gradients, in VASP, 2 runs (150 to 151 atoms): 333 to 481 s each on 16 vCPUs (AMD EPYC, Intel Xeon).", "single points with a core hole in r²SCAN, then LAK, then HSE06, in VASP, 3 runs (151 atoms): 2,296 to 3,295 s each on 16 vCPUs (AMD EPYC).", "LAK ground state, with core levels and field gradients, in VASP (151 atoms): 603 s on 16 vCPUs (AMD EPYC).", "HSE06 ground state, with core levels and field gradients, in VASP (151 atoms): 1,517 s on 16 vCPUs (AMD EPYC)."]}